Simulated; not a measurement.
{"material": "amorphous SiO₂/largely crystalline HfO₂ with an oxide layer of 75% Sn and 25% Nb", "family": "dipole layers between amorphous silica and largely crystalline hafnia", "design": {"dopant": "Sn", "codopant": "Nb", "share": 25}, "added_cations_1e14_per_cm2": {"Nb": 1.81, "Sn": 5.44}, "method": "Learned potentials made this structure. NEP89 quenched the two films, and PET-MAD relaxed them, and then, with every mass set to 25 u, melted the middle of the stack at 5000 K, held it at 3200 K for 4.5 ps, cooled it to 1400 K in 9 ps and then to 100 K, and relaxed it. r²SCAN at 500 eV (PAW, Γ point, dipole correction) then relaxed it for up to 12 steps, towards 0.12 eV/Å. Atoms tagged 0 stayed where the potentials put them, and those tagged 2 moved as one body. The undoped stacks' and crystalline oxides' values were calculated beforehand in the DFT code, with the same PAW files. A threshold shift is the vacuum step of a blank, which is the same stack with a layer of HfO₂, less this stack's.", "check_against_measurements": "This method missed its check: for six elements, differences between mean shifts were 0.32 V off, where 0.25 was allowed and predicting no change gives 0.44. That supports a large change's direction, and not its size. The other quantities are unchecked. No measured shift was compared for Nb. No measured shift was compared for Sn.", "limits": "There is no silicon channel, gate metal or fixed charge, and the layer was put at the interface by hand. The potentials have no explicit long-range electrostatics. PET-MAD's energies favour large dipoles more than r²SCAN's do, so it probably exaggerates differences between layers. The slab's free faces can set its gap. The melt's height is fixed by an assumed volume for each oxide, which the added thickness mostly repeats.", "note": "This is one small glass. Its step scatters from glass to glass by 0.6 to 1.2 V, depending on the layer, so only the mean of many is a prediction. A state's shares are as the DFT code divides it among the atoms, and another division would give other shares.", "zero_of_the_shifts": "The blank only adds HfO₂ to HfO₂, which should shift nothing, yet its vacuum step lies 0.26 ± 0.05 V from that of the stack with no layer, for an unknown cause. So the zero of these shifts is unsure by about that much, and those from the blank were mostly more negative than the measured ones. This layer's mean shift is negative from the blank and positive from the stack with no layer, so the calculation doesn't show which way it moves a threshold.", "threshold_shift_of_all_cells_V": {"mean": -0.129, "standard_error": 0.076, "cells": 112, "mean_from_the_stack_with_no_layer": 0.129}, "r2SCAN": {"vacuum_step_hafnia_less_silica_eV": -0.882, "slab_gap_eV": 2.814, "highest_filled_state_shares": {"Si": 0.0, "O": 0.95, "Hf": 0.05, "Sn": 0.0, "Nb": 0.0}, "lowest_empty_state_shares": {"Si": 0.04, "O": 0.6, "Hf": 0.01, "Sn": 0.34, "Nb": 0.01}, "threshold_shift_V": -0.971, "largest_force_left_eV_per_angstrom": 0.116, "dopants": {"Nb": {"effective_coordination_number": 5.28, "oxygen_bond_angstrom": 1.997, "share_of_its_oxygens_on_Si": 0.0, "share_of_its_oxygens_on_Hf": 0.92}, "Sn": {"effective_coordination_number": 4.52, "oxygen_bond_angstrom": 1.986, "share_of_its_oxygens_on_Si": 0.36, "share_of_its_oxygens_on_Hf": 0.45}}, "Si_O_Si_bridges": 42, "oxygens_on_one_Si": 12, "O_O_bonds": 0}, "structure_from_the_learned_potentials": {"cell_angstrom": [10.5, 10.5, 29.0], "elements": "Si Si Si O O O O O Si O O O O O O O O O Si O Si O O O Si O O O O O Si O Si O O Si Si O Si Si Si O O O Si O O O Si O O Si O Si Si O O O O O O O O Si O O O Si Si O Si Si Hf O O Hf Hf O Hf O O O O O O Hf O Hf O Hf Hf O O Hf Hf O O O O Hf O O Hf O O O O Hf Hf Hf O Hf O O O O O Hf O O O O O Hf O Hf Hf O Hf O O O Hf O Hf O O O O O Hf O O O O O O O Sn O O Sn Nb O Sn Sn O O Sn Nb Sn O O O O O O O O", "tags": "1010001100100101101101001010101101011000111101100110110100011001010110001221222122211212222212121222111211211122111121211121212211112222212111211111111111111111111111111", "positions_angstrom": [[6.022, 9.305, 10.402], [5.356, 6.507, 5.654], [5.57, 1.515, 9.007], [4.18, 5.397, 5.493], [1.628, 4.806, 5.421], [1.114, 8.47, 7.588], [4.994, 2.072, 10.459], [3.677, 6.497, 12.369], [8.049, 5.33, 5.866], [6.78, 2.412, 8.318], [9.906, 9.277, 11.952], [6.089, 2.103, 5.802], [2.906, 4.525, 7.717], [1.811, 0.34, 15.235], [0.042, 10.028, 5.789], [7.736, 3.503, 11.295], [1.983, 9.669, 12.253], [6.75, 5.894, 5.06], [2.909, 5.598, 8.904], [7.432, 9.099, 11.137], [1.043, 8.726, 5.996], [5.567, 8.005, 9.537], [2.514, 9.02, 5.436], [9.442, 9.755, 8.122], [0.331, 1.838, 9.298], [4.476, 9.098, 7.34], [4.719, 3.996, 12.232], [7.927, 3.803, 6.374], [10.054, 1.464, 16.194], [8.487, 1.21, 6.571], [8.966, 3.773, 10.322], [1.4, 3.016, 9.612], [0.017, 8.71, 8.746], [10.224, 4.222, 11.262], [3.513, 2.834, 5.78], [6.132, 0.399, 16.535], [7.436, 3.423, 12.87], [0.571, 7.324, 5.335], [4.574, 1.642, 6.153], [4.758, 7.742, 8.174], [4.909, 2.384, 12.078], [0.562, 0.79, 10.528], [6.144, 0.054, 9.39], [4.853, 9.534, 11.506], [0.358, 5.767, 5.774], [9.334, 2.425, 9.518], [1.015, 8.909, 9.98], [5.62, 6.753, 7.236], [9.351, 6.058, 8.3], [1.498, 5.6, 9.726], [8.734, 4.961, 9.29], [4.083, 9.208, 5.759], [4.014, 5.207, 10.04], [1.2, 4.271, 10.634], [9.804, 0.37, 6.993], [9.634, 7.407, 9.108], [4.896, 7.964, 5.034], [0.142, 5.61, 7.395], [4.504, 1.344, 7.758], [2.046, 9.663, 17.672], [3.832, 1.494, 12.93], [0.369, 1.413, 7.698], [4.37, 0.25, 5.335], [3.691, 5.051, 11.623], [9.456, 5.36, 5.039], [9.351, 6.458, 15.244], [3.315, 7.041, 8.34], [0.731, 9.842, 11.254], [8.366, 9.384, 12.436], [8.207, 6.273, 7.186], [3.06, 4.377, 6.094], [7.349, 2.369, 6.782], [9.849, 8.013, 18.892], [9.934, 5.337, 23.909], [6.437, 8.144, 23.965], [8.187, 0.513, 19.534], [1.188, 9.295, 23.534], [9.936, 0.087, 23.91], [8.185, 4.045, 23.538], [6.468, 1.194, 20.348], [1.186, 7.826, 22.143], [1.184, 5.301, 21.951], [2.935, 5.338, 23.905], [1.253, 1.67, 18.162], [3.702, 8.34, 14.353], [2.936, 1.462, 22.435], [2.257, 4.306, 11.839], [8.188, 9.294, 23.538], [6.433, 2.895, 23.965], [6.435, 1.458, 22.44], [1.185, 4.045, 23.533], [8.183, 2.574, 22.152], [1.677, 5.758, 14.772], [2.937, 6.712, 22.435], [8.116, 5.208, 19.856], [4.694, 0.051, 21.952], [6.482, 1.934, 15.993], [2.937, 8.148, 23.96], [4.691, 5.302, 21.953], [4.686, 4.045, 23.535], [4.544, 8.943, 19.187], [6.887, 7.907, 16.735], [1.131, 0.199, 19.747], [8.187, 7.824, 22.149], [4.908, 5.226, 15.015], [4.422, 4.26, 17.884], [8.185, 5.298, 21.955], [2.836, 7.894, 18.581], [10.082, 2.873, 17.771], [0.653, 5.975, 16.41], [4.688, 7.826, 22.147], [9.934, 1.459, 22.438], [2.896, 3.947, 19.877], [9.904, 6.545, 20.395], [0.877, 6.597, 18.405], [7.151, 4.53, 16.646], [8.185, 0.049, 21.955], [8.569, 1.037, 14.852], [6.435, 5.336, 23.912], [9.871, 4.122, 19.45], [6.468, 4.149, 19.755], [8.403, 2.006, 18.277], [1.184, 0.051, 21.951], [8.502, 8.294, 15.481], [9.939, 8.147, 23.961], [4.772, 0.378, 19.661], [4.69, 9.295, 23.536], [1.184, 2.574, 22.144], [1.19, 5.154, 19.796], [6.29, 2.267, 12.946], [9.96, 1.174, 20.36], [6.451, 6.654, 20.29], [6.437, 6.709, 22.439], [4.686, 2.576, 22.146], [9.935, 6.71, 22.437], [6.436, 0.085, 23.914], [2.937, 0.088, 23.904], [6.359, 10.378, 18.074], [2.934, 2.898, 23.959], [9.978, 10.147, 18.33], [4.776, 5.178, 19.731], [8.218, 6.637, 18.419], [9.936, 2.897, 23.962], [1.148, 8.707, 19.751], [3.579, 2.792, 15.875], [10.279, 8.163, 16.802], [2.907, 6.526, 20.173], [4.324, 1.52, 18.136], [5.402, 3.749, 16.254], [7.224, 4.9, 13.491], [9.91, 4.25, 16.293], [3.526, 8.492, 12.441], [6.456, 7.875, 18.527], [2.674, 7.015, 16.786], [3.545, 1.1, 14.855], [8.344, 4.766, 15.137], [4.776, 10.421, 15.8], [2.914, 0.981, 20.298], [2.922, 2.904, 18.07], [0.577, 10.238, 16.562], [3.482, 6.498, 15.029], [7.994, 8.308, 13.584], [1.417, 4.273, 17.728], [8.243, 0.381, 13.03], [9.816, 9.823, 15.043], [8.589, 2.935, 13.989], [4.936, 6.713, 18.32], [7.412, 10.18, 15.764], [7.985, 8.93, 19.44]]}, "structure_after_r2SCAN": {"cell_angstrom": [10.5, 10.5, 29.0], "elements": "Si Si Si O O O O O Si O O O O O O O O O Si O Si O O O Si O O O O O Si O Si O O Si Si O Si Si Si O O O Si O O O Si O O Si O Si Si O O O O O O O O Si O O O Si Si O Si Si Hf O O Hf Hf O Hf O O O O O O Hf O Hf O Hf Hf O O Hf Hf O O O O Hf O O Hf O O O O Hf Hf Hf O Hf O O O O O Hf O O O O O Hf O Hf Hf O Hf O O O Hf O Hf O O O O O Hf O O O O O O O Sn O O Sn Nb O Sn Sn O O Sn Nb Sn O O O O O O O O", "tags": "1010001100100101101101001010101101011000111101100110110100011001010110001221222122211212222212121222111211211122111121211121212211112222212111211111111111111111111111111", "positions_angstrom": [[6.13, 9.327, 10.366], [5.356, 6.507, 5.654], [5.576, 1.527, 9.002], [4.18, 5.397, 5.493], [1.628, 4.806, 5.421], [1.114, 8.47, 7.588], [5.027, 2.1, 10.455], [3.702, 6.595, 12.277], [8.049, 5.33, 5.866], [6.78, 2.412, 8.318], [10.019, 9.357, 12.012], [6.089, 2.103, 5.802], [2.906, 4.525, 7.717], [1.766, 0.607, 15.117], [0.042, 10.028, 5.789], [7.714, 3.613, 11.255], [2.127, 9.718, 12.154], [6.75, 5.894, 5.06], [2.907, 5.6, 8.898], [7.6, 9.153, 10.995], [1.043, 8.726, 5.996], [5.566, 8.037, 9.539], [2.514, 9.02, 5.436], [9.442, 9.755, 8.122], [0.355, 1.849, 9.295], [4.476, 9.098, 7.34], [4.763, 4.085, 12.199], [7.927, 3.803, 6.374], [10.004, 1.726, 16.116], [8.487, 1.21, 6.571], [8.988, 3.776, 10.325], [1.404, 3.043, 9.616], [0.017, 8.71, 8.746], [10.239, 4.229, 11.27], [3.513, 2.834, 5.78], [6.13, 0.682, 16.448], [7.417, 3.606, 12.828], [0.571, 7.324, 5.335], [4.574, 1.642, 6.153], [4.758, 7.742, 8.174], [4.948, 2.47, 12.062], [0.646, 0.787, 10.485], [6.168, 0.071, 9.35], [5.075, 9.586, 11.571], [0.358, 5.767, 5.774], [9.351, 2.399, 9.57], [1.013, 8.878, 9.98], [5.62, 6.753, 7.236], [9.351, 6.058, 8.3], [1.498, 5.616, 9.718], [8.772, 4.933, 9.261], [4.083, 9.208, 5.759], [4.021, 5.206, 10.01], [1.216, 4.298, 10.643], [9.804, 0.37, 6.993], [9.628, 7.408, 9.103], [4.896, 7.964, 5.034], [0.142, 5.61, 7.395], [4.504, 1.344, 7.758], [2.008, 10.004, 17.563], [3.861, 1.612, 12.914], [0.369, 1.413, 7.698], [4.37, 0.25, 5.335], [3.712, 5.126, 11.601], [9.456, 5.36, 5.039], [9.334, 6.717, 15.206], [3.315, 7.041, 8.34], [0.821, 9.856, 11.231], [8.442, 9.521, 12.345], [8.207, 6.273, 7.186], [3.06, 4.377, 6.094], [7.349, 2.369, 6.782], [9.833, 8.38, 18.807], [9.924, 5.744, 23.821], [6.427, 8.551, 23.876], [8.175, 0.878, 19.475], [1.177, 9.702, 23.446], [9.926, 0.494, 23.822], [8.175, 4.452, 23.45], [6.461, 1.572, 20.256], [1.176, 8.232, 22.055], [1.174, 5.708, 21.863], [2.924, 5.745, 23.817], [1.258, 2.044, 18.094], [3.86, 8.478, 14.313], [2.926, 1.869, 22.347], [2.283, 4.37, 11.837], [8.178, 9.701, 23.45], [6.423, 3.302, 23.877], [6.425, 1.865, 22.352], [1.175, 4.452, 23.445], [8.173, 2.981, 22.064], [1.708, 6.022, 14.732], [2.926, 7.119, 22.347], [8.114, 5.588, 19.771], [4.684, 0.458, 21.864], [6.442, 2.215, 15.913], [2.927, 8.555, 23.872], [4.681, 5.709, 21.865], [4.676, 4.452, 23.447], [4.492, 9.339, 19.109], [6.837, 8.237, 16.653], [1.12, 0.58, 19.675], [8.176, 8.232, 22.061], [4.966, 5.442, 14.954], [4.413, 4.638, 17.801], [8.175, 5.705, 21.867], [2.817, 8.273, 18.501], [10.06, 3.171, 17.698], [0.658, 6.245, 16.349], [4.678, 8.233, 22.059], [9.923, 1.866, 22.35], [2.884, 4.339, 19.803], [9.897, 6.929, 20.306], [0.844, 6.963, 18.313], [7.186, 4.798, 16.576], [8.175, 0.456, 21.867], [8.584, 1.247, 14.682], [6.425, 5.742, 23.824], [9.85, 4.501, 19.336], [6.454, 4.555, 19.674], [8.369, 2.343, 18.184], [1.174, 0.458, 21.863], [8.476, 8.552, 15.416], [9.929, 8.554, 23.873], [4.76, 0.758, 19.592], [4.679, 9.702, 23.448], [1.173, 2.981, 22.056], [1.168, 5.534, 19.722], [6.324, 2.401, 12.955], [9.955, 1.572, 20.26], [6.454, 7.058, 20.196], [6.427, 7.116, 22.351], [4.676, 2.983, 22.058], [9.925, 7.117, 22.349], [6.426, 0.492, 23.826], [2.927, 0.495, 23.816], [6.36, 10.694, 17.995], [2.924, 3.305, 23.871], [9.979, 10.506, 18.251], [4.758, 5.566, 19.654], [8.224, 7.008, 18.325], [9.926, 3.304, 23.874], [1.146, 9.088, 19.666], [3.552, 3.09, 15.823], [10.236, 8.511, 16.714], [2.883, 6.915, 20.087], [4.357, 1.932, 18.078], [5.429, 3.992, 16.238], [7.216, 5.098, 13.417], [9.94, 4.502, 16.18], [3.67, 8.574, 12.407], [6.447, 8.248, 18.447], [2.66, 7.3, 16.745], [3.518, 1.372, 14.85], [8.36, 5.002, 15.051], [4.742, 10.682, 15.791], [2.904, 1.378, 20.203], [2.918, 3.276, 18.009], [0.528, 10.529, 16.457], [3.53, 6.692, 15.064], [7.981, 8.517, 13.527], [1.406, 4.633, 17.655], [8.292, 0.551, 12.855], [9.797, 10.079, 14.909], [8.623, 3.165, 13.904], [4.92, 7.1, 18.246], [7.389, 10.469, 15.643], [7.985, 9.296, 19.365]]}, "run_times": ["melt and quench of 2 cells with the learned potential PET-MAD, 64 runs (169 atoms): 3,264 to 5,570 s each on 4 vCPUs (AMD EPYC, Intel Xeon).", "r²SCAN relaxation, 126 runs (169 atoms): 157 to 1,310 s each on 16 vCPUs (AMD EPYC, Intel Xeon).", "HSE06 single point, 3 runs (169 atoms): 434 to 859 s each on 16 vCPUs (AMD EPYC, Intel Xeon)."]}